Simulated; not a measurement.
{"material": "amorphous Mg₀.₈In₀.₂O₁.₁ on 4H-SiC", "family": "amorphous insulators on GaN and silicon carbide", "design": {"channel": "4H-SiC", "host": "Mg", "guest": "In", "share": 0.2, "nitrogen": 0}, "what": "one cell of amorphous Mg₀.₈In₀.₂O₁.₁", "formula": "In12Mg48O66", "method": "Quenched from the melt with the learned potential PET-MAD, which also gave the vibrations, and relaxed with its cell in r²SCAN (our DFT code). The gap with vibrations is from one snapshot, so its difference from the gap at rest is noisy. A gap is at Γ. It passes over one filled level for every 20 anions, and up to as many empty ones that are spread over fewer than ten atoms. The optical permittivity is from r²SCAN in VASP.", "check_against_measurements": {"summary": "Barriers for holes were compared with 18 photoemission values from three groups, mostly of simple oxides on GaN. A change of insulator within one group's values was 0.63 eV off, against 1.03 eV for predicting no change, but among the metal oxides alone it was hardly better than predicting no change. Barriers for electrons failed the same check (1.6 eV off, no better than no change), and oxynitrides, the interface's own dipole and the other properties are unchecked.", "properties": {"barrier for holes": {"bar": "missed, with an error in a change of 0.63 eV, where 0.5 was allowed and predicting no change gives 1.03", "least_change_taken_as_resolved": "0.65 eV"}}, "failed": {"barrier for electrons": "an error in a change of 1.63 eV, against a bar of 0.50 and 1.60 for predicting no change"}}, "known_limit": "Against 12 measured cases on GaN and SiC, ten of this method's conduction edges were within about 0.8 eV, as often high as low. MgO's was about 3 eV too low, and that of an oxide of Al and Ti 1.5 eV too high. So a change in the barrier for electrons between insulators was no better than predicting none.", "caveats": ["By our own rule, a cell is partly crystallised if its cations' strongest Bragg peak is over half a perfect crystal's. Glassy ones have 0.15 to 0.4 of it, and some lie between.", "The hybrid's gaps of these glasses can miss those of real films by about 2 eV either way. Silica's is 9.9 eV against a measured 8.9 (Afanas'ev and Stesmans, 2000), and MgO's barriers on GaN are 2.3 eV for holes and 0.1 for electrons, against a measured 1.2 and 2.8 (Supardan and colleagues, 2019)."], "quench_ps": 14.4, "partly_crystallised": false, "density_g_cm3": 3.916, "optical_permittivity_zz": 3.277, "gap_ev": {"r2scan": 2.479, "hse06": 3.449, "dielectric_dependent_pbe0": 4.681, "dielectric_dependent_pbe0_with_vibrations": 4.434}, "cations": {"In": {"anions_around": 4.917, "median_bond_angstrom": 2.143}, "Mg": {"anions_around": 4.729, "median_bond_angstrom": 2.025}}, "largest_force_left_ev_angstrom": 0.03, "structure_from_learned_potential": {"lattice_angstrom": [[11.501, 0.0, 0.0], [0.0, 11.501, 0.0], [0.0, 0.0, 11.501]], "sites_fractional": [["Mg", 0.389, 0.4389, 0.8102], ["O", 0.9597, 0.5048, 0.716], ["O", 0.851, 0.2914, 0.6027], ["O", 0.7934, 0.3452, 0.8403], ["O", 0.9796, 0.2212, 0.3914], ["Mg", 0.2694, 0.9726, 0.1811], ["Mg", 0.0369, 0.9657, 0.5575], ["Mg", 0.1961, 0.2784, 0.1378], ["O", 0.6889, 0.4811, 0.637], ["In", 0.897, 0.678, 0.3626], ["Mg", 0.712, 0.5231, 0.4654], ["O", 0.3101, 0.4025, 0.1059], ["O", 0.5316, 0.124, 0.3006], ["Mg", 0.8398, 0.8342, 0.6001], ["O", 0.0124, 0.1099, 0.6544], ["In", 0.8743, 0.3395, 0.013], ["Mg", 0.1693, 0.5831, 0.4856], ["O", 0.5049, 0.0248, 0.6043], ["Mg", 0.9396, 0.2655, 0.7517], ["In", 0.4606, 0.6615, 0.1337], ["In", 0.7399, 0.7967, 0.14], ["In", 0.0473, 0.0941, 0.2875], ["O", 0.2957, 0.8118, 0.8029], ["Mg", 0.4659, 0.3715, 0.0652], ["Mg", 0.7873, 0.9762, 0.3734], ["O", 0.7056, 0.8764, 0.6819], ["O", 0.0824, 0.5918, 0.1089], ["Mg", 0.606, 0.1303, 0.1447], ["Mg", 0.8243, 0.3121, 0.3507], ["O", 0.897, 0.7847, 0.0485], ["In", 0.2034, 0.1591, 0.6745], ["O", 0.2787, 0.7384, 0.4686], ["Mg", 0.3518, 0.1529, 0.3362], ["O", 0.4972, 0.1996, 0.0267], ["O", 0.3159, 0.6141, 0.2339], ["O", 0.5604, 0.6188, 0.4678], ["O", 0.7841, 0.7079, 0.4971], ["Mg", 0.6461, 0.7395, 0.3808], ["Mg", 0.3162, 0.7087, 0.6327], ["Mg", 0.1675, 0.6957, 0.2227], ["Mg", 0.2343, 0.6425, 0.8301], ["O", 0.5062, 0.7639, 0.2767], ["Mg", 0.5957, 0.0914, 0.4682], ["Mg", 0.4009, 0.941, 0.7267], ["Mg", 0.6572, 0.0078, 0.7747], ["O", 0.9742, 0.0469, 0.1251], ["O", 0.2133, 0.1312, 0.2263], ["O", 0.2261, 0.4758, 0.872], ["O", 0.1652, 0.6306, 0.6639], ["O", 0.3246, 0.5119, 0.4502], ["O", 0.1053, 0.4295, 0.5375], ["O", 0.1108, 0.2952, 0.7565], ["Mg", 0.2336, 0.5363, 0.0396], ["Mg", 0.3089, 0.4472, 0.2794], ["O", 0.5391, 0.9024, 0.8505], ["O", 0.5628, 0.506, 0.1227], ["O", 0.6322, 0.9139, 0.4164], ["O", 0.8752, 0.9761, 0.5132], ["Mg", 0.1253, 0.3017, 0.4351], ["O", 0.0683, 0.6333, 0.3462], ["Mg", 0.8847, 0.1471, 0.5216], ["O", 0.3709, 0.3223, 0.6911], ["Mg", 0.8383, 0.0715, 0.0085], ["Mg", 0.3592, 0.1108, 0.9535], ["Mg", 0.5665, 0.2842, 0.3623], ["O", 0.9948, 0.8456, 0.6814], ["Mg", 0.4585, 0.7363, 0.8361], ["Mg", 0.0764, 0.095, 0.9869], ["O", 0.2129, 0.9653, 0.6218], ["In", 0.6335, 0.2656, 0.9089], ["O", 0.8568, 0.3893, 0.1924], ["O", 0.0944, 0.9558, 0.3928], ["O", 0.8556, 0.7027, 0.8147], ["O", 0.738, 0.2033, 0.0519], ["O", 0.2145, 0.1878, 0.9889], ["O", 0.2553, 0.2026, 0.4966], ["O", 0.4038, 0.3179, 0.3339], ["Mg", 0.9909, 0.8769, 0.1565], ["O", 0.3603, 0.9545, 0.0381], ["Mg", 0.6861, 0.3056, 0.6389], ["Mg", 0.524, 0.9035, 0.0165], ["Mg", 0.5225, 0.9389, 0.286], ["Mg", 0.0077, 0.6727, 0.7291], ["O", 0.3601, 0.9753, 0.326], ["O", 0.5493, 0.2566, 0.5332], ["O", 0.0519, 0.3538, 0.0514], ["In", 0.7943, 0.528, 0.7903], ["Mg", 0.1469, 0.8762, 0.7572], ["O", 0.6343, 0.9587, 0.1388], ["In", 0.3765, 0.3541, 0.516], ["O", 0.53, 0.4167, 0.9079], ["O", 0.7419, 0.6525, 0.2579], ["In", 0.0178, 0.4662, 0.2248], ["O", 0.6209, 0.6434, 0.8167], ["O", 0.6751, 0.4026, 0.3471], ["O", 0.0733, 0.9563, 0.889], ["In", 0.5541, 0.6097, 0.6478], ["Mg", 0.9464, 0.832, 0.8919], ["O", 0.8793, 0.4884, 0.4126], ["Mg", 0.9465, 0.03, 0.7892], ["O", 0.5999, 0.7394, 0.0287], ["O", 0.8643, 0.8558, 0.275], ["Mg", 0.938, 0.434, 0.5603], ["O", 0.347, 0.0978, 0.7809], ["Mg", 0.2373, 0.8297, 0.982], ["Mg", 0.7077, 0.7936, 0.8302], ["Mg", 0.7125, 0.4908, 0.2082], ["Mg", 0.4703, 0.1765, 0.6781], ["Mg", 0.1543, 0.3267, 0.9143], ["Mg", 0.9579, 0.6313, 0.9941], ["O", 0.8078, 0.9598, 0.8778], ["Mg", 0.5811, 0.8791, 0.5748], ["O", 0.7494, 0.1506, 0.4014], ["O", 0.9414, 0.1669, 0.9025], ["Mg", 0.4063, 0.6544, 0.3873], ["In", 0.2597, 0.9139, 0.4552], ["O", 0.3948, 0.5921, 0.7406], ["O", 0.4681, 0.7824, 0.6459], ["O", 0.154, 0.3709, 0.2843], ["Mg", 0.1331, 0.4565, 0.704], ["O", 0.628, 0.1766, 0.7548], ["O", 0.1597, 0.8466, 0.1441], ["O", 0.3407, 0.6761, 0.9876], ["O", 0.0842, 0.7126, 0.8871], ["O", 0.8078, 0.5266, 0.9885], ["Mg", 0.6281, 0.5603, 0.9703]]}, "structure_after_r2scan": {"lattice_angstrom": [[11.291, 0.1, -0.226], [0.1, 11.636, 0.051], [-0.226, 0.051, 11.625]], "sites_fractional": [["Mg", 0.3886, 0.4416, 0.8039], ["O", 0.9544, 0.5132, 0.7168], ["O", 0.8526, 0.2873, 0.6118], ["O", 0.789, 0.3484, 0.8433], ["O", 0.9798, 0.2254, 0.3924], ["Mg", 0.2696, 0.9722, 0.1758], ["Mg", 0.0464, 0.9636, 0.5569], ["Mg", 0.2007, 0.2752, 0.1368], ["O", 0.6774, 0.4776, 0.6408], ["In", 0.8966, 0.6627, 0.3709], ["Mg", 0.698, 0.5113, 0.4707], ["O", 0.3072, 0.4011, 0.1025], ["O", 0.5316, 0.1179, 0.2973], ["Mg", 0.8406, 0.8446, 0.5989], ["O", 0.037, 0.1029, 0.6546], ["In", 0.8642, 0.3456, 0.0198], ["Mg", 0.173, 0.5758, 0.4858], ["O", 0.5161, 0.0235, 0.6114], ["Mg", 0.9327, 0.271, 0.7661], ["In", 0.4639, 0.6636, 0.1358], ["In", 0.7429, 0.7985, 0.1419], ["In", 0.0449, 0.1044, 0.2834], ["O", 0.2996, 0.8129, 0.8063], ["Mg", 0.465, 0.3724, 0.0604], ["Mg", 0.7907, 0.979, 0.3758], ["O", 0.7048, 0.8684, 0.6816], ["O", 0.0859, 0.5902, 0.1013], ["Mg", 0.6049, 0.1268, 0.1427], ["Mg", 0.8247, 0.3189, 0.3529], ["O", 0.9016, 0.7887, 0.0543], ["In", 0.2041, 0.1857, 0.6786], ["O", 0.2698, 0.7255, 0.4557], ["Mg", 0.3515, 0.148, 0.3359], ["O", 0.495, 0.2004, 0.022], ["O", 0.3204, 0.607, 0.2307], ["O", 0.5639, 0.6262, 0.4694], ["O", 0.795, 0.7194, 0.498], ["Mg", 0.6517, 0.7421, 0.382], ["Mg", 0.2961, 0.7349, 0.6287], ["Mg", 0.1676, 0.6888, 0.2223], ["Mg", 0.2409, 0.6466, 0.8286], ["O", 0.5058, 0.7656, 0.2769], ["Mg", 0.5999, 0.0864, 0.4721], ["Mg", 0.3971, 0.9384, 0.7183], ["Mg", 0.6524, 0.004, 0.765], ["O", 0.9758, 0.0487, 0.122], ["O", 0.2123, 0.1286, 0.222], ["O", 0.2283, 0.4804, 0.8703], ["O", 0.1587, 0.6358, 0.6621], ["O", 0.3297, 0.5046, 0.4464], ["O", 0.1071, 0.4274, 0.5431], ["O", 0.1018, 0.3077, 0.7636], ["Mg", 0.2403, 0.5427, 0.037], ["Mg", 0.314, 0.4419, 0.2761], ["O", 0.541, 0.9009, 0.8489], ["O", 0.5618, 0.5059, 0.1191], ["O", 0.6341, 0.9161, 0.4189], ["O", 0.8771, 0.9858, 0.5203], ["Mg", 0.126, 0.3072, 0.4341], ["O", 0.0661, 0.616, 0.3375], ["Mg", 0.8913, 0.1523, 0.5223], ["O", 0.3669, 0.3191, 0.6907], ["Mg", 0.8394, 0.0725, 0.9992], ["Mg", 0.3571, 0.1079, 0.9478], ["Mg", 0.5721, 0.2731, 0.3617], ["O", 0.9915, 0.8558, 0.6933], ["Mg", 0.4611, 0.7387, 0.836], ["Mg", 0.0785, 0.0973, 0.9853], ["O", 0.2244, 0.9175, 0.6091], ["In", 0.629, 0.2641, 0.9082], ["O", 0.8559, 0.3953, 0.1982], ["O", 0.0848, 0.9623, 0.3882], ["O", 0.8619, 0.7007, 0.8318], ["O", 0.7401, 0.2031, 0.0519], ["O", 0.2162, 0.1917, 0.9857], ["O", 0.2561, 0.2033, 0.4992], ["O", 0.4038, 0.3086, 0.3341], ["Mg", 0.9914, 0.8813, 0.1678], ["O", 0.3573, 0.9547, 0.0354], ["Mg", 0.6851, 0.3038, 0.647], ["Mg", 0.5218, 0.9009, 0.0128], ["Mg", 0.524, 0.9385, 0.2827], ["Mg", 0.0056, 0.6799, 0.7351], ["O", 0.3599, 0.9731, 0.325], ["O", 0.5505, 0.2515, 0.535], ["O", 0.0465, 0.3491, 0.051], ["In", 0.79, 0.5315, 0.7929], ["Mg", 0.1512, 0.8845, 0.76], ["O", 0.6304, 0.9573, 0.1372], ["In", 0.3806, 0.348, 0.5129], ["O", 0.5293, 0.4177, 0.9072], ["O", 0.7424, 0.6534, 0.2587], ["In", 0.0247, 0.4648, 0.21], ["O", 0.6239, 0.6449, 0.816], ["O", 0.6662, 0.4016, 0.3454], ["O", 0.0853, 0.9554, 0.8967], ["In", 0.5456, 0.6143, 0.6469], ["Mg", 0.9525, 0.8376, 0.8994], ["O", 0.8658, 0.4857, 0.4284], ["Mg", 0.9526, 0.0266, 0.7829], ["O", 0.5998, 0.7381, 0.0299], ["O", 0.8605, 0.8608, 0.2769], ["Mg", 0.9367, 0.4309, 0.57], ["O", 0.3422, 0.0938, 0.7733], ["Mg", 0.2277, 0.828, 0.9807], ["Mg", 0.7123, 0.7952, 0.8323], ["Mg", 0.7083, 0.4941, 0.2146], ["Mg", 0.4692, 0.1721, 0.6767], ["Mg", 0.1559, 0.3357, 0.9196], ["Mg", 0.9541, 0.6375, 0.9895], ["O", 0.8107, 0.9579, 0.874], ["Mg", 0.578, 0.8743, 0.5714], ["O", 0.7476, 0.1565, 0.4019], ["O", 0.9402, 0.1588, 0.8936], ["Mg", 0.4061, 0.6491, 0.3854], ["In", 0.2524, 0.8986, 0.4348], ["O", 0.3921, 0.596, 0.7398], ["O", 0.4608, 0.7847, 0.6392], ["O", 0.1573, 0.365, 0.2823], ["Mg", 0.1298, 0.4659, 0.7085], ["O", 0.6285, 0.1756, 0.7582], ["O", 0.1623, 0.8426, 0.1517], ["O", 0.3438, 0.6763, 0.9887], ["O", 0.093, 0.7177, 0.8911], ["O", 0.807, 0.527, 0.9893], ["Mg", 0.6266, 0.5619, 0.9709]]}, "run_times": ["r²SCAN and HSE06 on the channel's crystal in our DFT code (8 atoms): 8 s on 16 vCPUs (Intel Xeon).", "melt, quench and vibrations of the glass with PET-MAD, 6 runs (126 atoms): 3,354 to 9,515 s each on 4 vCPUs (AMD EPYC).", "r²SCAN relaxation of the glass in our DFT code, 6 runs (126 atoms): 124 to 607 s each on 16 vCPUs (AMD EPYC, Intel Xeon).", "levels of the glass in our DFT code, once with HSE06 and twice with dielectric-dependent PBE0, 6 runs (126 atoms): 313 to 663 s each on 16 vCPUs (AMD EPYC, Intel Xeon).", "melt and quench of the insulator on the channel with PET-MAD, 10 runs (306 atoms): 791 to 1,915 s each on 16 vCPUs (AMD EPYC, Intel Xeon).", "r²SCAN relaxation of the stack in our DFT code, 10 runs (402 atoms): 242 to 2,061 s each on 16 vCPUs (AMD EPYC, Intel Xeon)."]}